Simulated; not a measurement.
{"series": "Wet etching by H₂O₂, as an oxidant, with 3 further water molecules: Si–SiH₃, with OH or F on the centre", "what_changes": "the number of F groups on the centre", "about": "These values are gathered from the members' own records, and the series may have further members that aren't given here. A pair of members is compared in the methods that have both. The methods disagree on it if two put it in opposite orders, each by more than any stated margin, and it's otherwise too close to tell if one is within that margin. Signs are counted likewise. A percentage is null where the mean size is within the margin. Agreement between methods doesn't show that they're right.", "quantities": [{"quantity": "the free-energy barrier at 25 °C, in kJ/mol, as the largest rise from the separate reactants, their complex or an intermediate", "methods_and_checks": ["Each cluster is a free molecule, whose name gives the bond that breaks after a dash, or as atoms 1 and 2 of its SMILES, and one step's rate isn't a film's etch rate. The functionals' values are def2-TZVPD single points by PySCF 2.15.1, in SMD water unless another continuum is named, on B3LYP-D4's structures, which a learned potential proposed, and with B3LYP-D4's vibrations. Any CCSD(T) is Psi4 1.11's DLPNO, with MP2's correction to the basis limit and ωB97M-V's solvation. The separate reactants are the cluster alone, and the etchant with its waters, each at 1 mol/L but for water, which is pure. Every method's barrier is along the path whose top is the lowest found by ωB97M-V, though it may start from a minimum beside that path, and every method's highest free energy is on that same path, which needn't be the lowest by the other methods. These calculations missed their check against measurements. ωB97M-V's barriers are 13 kJ/mol (17%) off on average for molecules in water, and order 49 of 53 clearly different pairs rightly, but its differences are about as far off as the measured ones are large. Against films' etch rates it's 27 kJ/mol (30%) off for Si, Ge and their compounds, and 44 (54%) too low for metals' oxides. It orders only 24 of 35 clear pairs of films rightly, and wrongly makes nitride faster than silica in dilute HF, and Ge slower than Si in H₂O₂.", "In our oxidations by peroxides, ωB97M-V is on average 14 kJ/mol (about 12% of the barrier) above CCSD(T) at 100 highest saddles whose O–O is over 1.7 Å, by up to 49, but on average level with it at 292 shorter ones. So a barrier with a long O–O is probably too high, and its choice between two mechanisms with unlike O–O lengths is unreliable.", "The products' complex is the lowest oxidised form that was found, which may lie further steps beyond the last saddle."], "members": [{"member": "Si(OH)₃–SiH₃", "note": "Oxidation in several steps.", "ωB97M-V": 104.3, "PBE0-D3(BJ)": 88.9, "r²SCAN-D4": 57.4, "LC-ωPBE-D3(BJ)": 125.7, "CCSD(T)": 100.8, "ωB97M-V in C-PCM": 99.8}, {"member": "Si(OH)₂F–SiH₃", "note": "Oxidation in several steps.", "ωB97M-V": 82.1, "PBE0-D3(BJ)": 66.4, "r²SCAN-D4": 38.8, "LC-ωPBE-D3(BJ)": 102.1, "CCSD(T)": 82.8, "ωB97M-V in C-PCM": 87.7}, {"member": "Si(OH)F₂–SiH₃", "note": "Oxidation in several steps.", "ωB97M-V": 75.8, "PBE0-D3(BJ)": 61.6, "r²SCAN-D4": 30.3, "LC-ωPBE-D3(BJ)": 93.5, "CCSD(T)": 78.7, "ωB97M-V in C-PCM": 83.2}, {"member": "SiF₃–SiH₃", "note": "Oxidation in several steps.", "ωB97M-V": 63.0, "PBE0-D3(BJ)": 47.7, "r²SCAN-D4": 27.5, "LC-ωPBE-D3(BJ)": 80.8, "CCSD(T)": 65.4, "ωB97M-V in C-PCM": 73.1}], "agreement": {"margin": 4.0, "all methods": {"on_each_member's_sign": {"agree": 4, "disagree": 0}, "on_each_pair's_order": {"agree": 5, "disagree": 0, "too_close_to_tell": 1}}, "PBE0-D3(BJ) against ωB97M-V": {"on_each_member's_sign": {"agree": 4, "disagree": 0}, "on_each_pair's_order": {"agree": 6, "disagree": 0}, "mean_difference": -15.1, "mean_absolute_difference_as_percent_of_the_mean_size": 18.6, "mean_absolute_difference_in_changes_between_members_as_percent_of_their_mean_size": 3.5}, "r²SCAN-D4 against ωB97M-V": {"on_each_member's_sign": {"agree": 4, "disagree": 0}, "on_each_pair's_order": {"agree": 5, "disagree": 0, "too_close_to_tell": 1}, "mean_difference": -42.8, "mean_absolute_difference_as_percent_of_the_mean_size": 52.6, "mean_absolute_difference_in_changes_between_members_as_percent_of_their_mean_size": 28.0}, "LC-ωPBE-D3(BJ) against ωB97M-V": {"on_each_member's_sign": {"agree": 4, "disagree": 0}, "on_each_pair's_order": {"agree": 6, "disagree": 0}, "mean_difference": 19.2, "mean_absolute_difference_as_percent_of_the_mean_size": 23.6, "mean_absolute_difference_in_changes_between_members_as_percent_of_their_mean_size": 10.2}, "CCSD(T) against ωB97M-V": {"on_each_member's_sign": {"agree": 4, "disagree": 0}, "on_each_pair's_order": {"agree": 6, "disagree": 0}, "mean_difference": 0.625, "mean_absolute_difference_as_percent_of_the_mean_size": 2.9, "mean_absolute_difference_in_changes_between_members_as_percent_of_their_mean_size": 16.1}, "ωB97M-V in C-PCM against ωB97M-V": {"on_each_member's_sign": {"agree": 4, "disagree": 0}, "on_each_pair's_order": {"agree": 6, "disagree": 0}, "mean_difference": 4.65, "mean_absolute_difference_as_percent_of_the_mean_size": 8.5, "mean_absolute_difference_in_changes_between_members_as_percent_of_their_mean_size": 35.0}}}, {"quantity": "the path's highest free energy above the separate reactants at 25 °C, in kJ/mol", "methods_and_checks": ["Each cluster is a free molecule, whose name gives the bond that breaks after a dash, or as atoms 1 and 2 of its SMILES, and one step's rate isn't a film's etch rate. The functionals' values are def2-TZVPD single points by PySCF 2.15.1, in SMD water unless another continuum is named, on B3LYP-D4's structures, which a learned potential proposed, and with B3LYP-D4's vibrations. Any CCSD(T) is Psi4 1.11's DLPNO, with MP2's correction to the basis limit and ωB97M-V's solvation. The separate reactants are the cluster alone, and the etchant with its waters, each at 1 mol/L but for water, which is pure. Every method's barrier is along the path whose top is the lowest found by ωB97M-V, though it may start from a minimum beside that path, and every method's highest free energy is on that same path, which needn't be the lowest by the other methods. These calculations missed their check against measurements. ωB97M-V's barriers are 13 kJ/mol (17%) off on average for molecules in water, and order 49 of 53 clearly different pairs rightly, but its differences are about as far off as the measured ones are large. Against films' etch rates it's 27 kJ/mol (30%) off for Si, Ge and their compounds, and 44 (54%) too low for metals' oxides. It orders only 24 of 35 clear pairs of films rightly, and wrongly makes nitride faster than silica in dilute HF, and Ge slower than Si in H₂O₂.", "In our oxidations by peroxides, ωB97M-V is on average 14 kJ/mol (about 12% of the barrier) above CCSD(T) at 100 highest saddles whose O–O is over 1.7 Å, by up to 49, but on average level with it at 292 shorter ones. So a barrier with a long O–O is probably too high, and its choice between two mechanisms with unlike O–O lengths is unreliable.", "The products' complex is the lowest oxidised form that was found, which may lie further steps beyond the last saddle."], "members": [{"member": "Si(OH)₃–SiH₃", "ωB97M-V": 104.3, "PBE0-D3(BJ)": 88.9, "r²SCAN-D4": 57.4, "LC-ωPBE-D3(BJ)": 125.7, "CCSD(T)": 100.8, "ωB97M-V in C-PCM": 99.8}, {"member": "Si(OH)₂F–SiH₃", "ωB97M-V": 82.1, "PBE0-D3(BJ)": 66.4, "r²SCAN-D4": 38.8, "LC-ωPBE-D3(BJ)": 102.1, "CCSD(T)": 82.8, "ωB97M-V in C-PCM": 87.7}, {"member": "Si(OH)F₂–SiH₃", "ωB97M-V": 75.8, "PBE0-D3(BJ)": 61.6, "r²SCAN-D4": 30.3, "LC-ωPBE-D3(BJ)": 93.5, "CCSD(T)": 78.7, "ωB97M-V in C-PCM": 83.2}, {"member": "SiF₃–SiH₃", "ωB97M-V": 63.0, "PBE0-D3(BJ)": 47.7, "r²SCAN-D4": 27.5, "LC-ωPBE-D3(BJ)": 80.8, "CCSD(T)": 65.4, "ωB97M-V in C-PCM": 73.1}], "agreement": {"margin": 4.0, "all methods": {"on_each_member's_sign": {"agree": 4, "disagree": 0}, "on_each_pair's_order": {"agree": 5, "disagree": 0, "too_close_to_tell": 1}}, "PBE0-D3(BJ) against ωB97M-V": {"on_each_member's_sign": {"agree": 4, "disagree": 0}, "on_each_pair's_order": {"agree": 6, "disagree": 0}, "mean_difference": -15.1, "mean_absolute_difference_as_percent_of_the_mean_size": 18.6, "mean_absolute_difference_in_changes_between_members_as_percent_of_their_mean_size": 3.5}, "r²SCAN-D4 against ωB97M-V": {"on_each_member's_sign": {"agree": 4, "disagree": 0}, "on_each_pair's_order": {"agree": 5, "disagree": 0, "too_close_to_tell": 1}, "mean_difference": -42.8, "mean_absolute_difference_as_percent_of_the_mean_size": 52.6, "mean_absolute_difference_in_changes_between_members_as_percent_of_their_mean_size": 28.0}, "LC-ωPBE-D3(BJ) against ωB97M-V": {"on_each_member's_sign": {"agree": 4, "disagree": 0}, "on_each_pair's_order": {"agree": 6, "disagree": 0}, "mean_difference": 19.2, "mean_absolute_difference_as_percent_of_the_mean_size": 23.6, "mean_absolute_difference_in_changes_between_members_as_percent_of_their_mean_size": 10.2}, "CCSD(T) against ωB97M-V": {"on_each_member's_sign": {"agree": 4, "disagree": 0}, "on_each_pair's_order": {"agree": 6, "disagree": 0}, "mean_difference": 0.625, "mean_absolute_difference_as_percent_of_the_mean_size": 2.9, "mean_absolute_difference_in_changes_between_members_as_percent_of_their_mean_size": 16.1}, "ωB97M-V in C-PCM against ωB97M-V": {"on_each_member's_sign": {"agree": 4, "disagree": 0}, "on_each_pair's_order": {"agree": 6, "disagree": 0}, "mean_difference": 4.65, "mean_absolute_difference_as_percent_of_the_mean_size": 8.5, "mean_absolute_difference_in_changes_between_members_as_percent_of_their_mean_size": 35.0}}}, {"quantity": "the free energy of the whole reaction with the neutral reagent, between separate molecules with no explicit water at 25 °C, in kJ/mol", "methods_and_checks": ["Each cluster is a free molecule, whose name gives the bond that breaks after a dash, or as atoms 1 and 2 of its SMILES, and one step's rate isn't a film's etch rate. The functionals' values are def2-TZVPD single points by PySCF 2.15.1, in SMD water unless another continuum is named, on B3LYP-D4's structures, which a learned potential proposed, and with B3LYP-D4's vibrations. Any CCSD(T) is Psi4 1.11's DLPNO, with MP2's correction to the basis limit and ωB97M-V's solvation. The separate reactants are the cluster alone, and the etchant with its waters, each at 1 mol/L but for water, which is pure.", "Against eight measured equilibria, ωB97M-V's net reactions are 28 kJ/mol (109%) too favourable for the four in which HF replaces a borate's OH, and 6 (47%) off on average for the rest."], "members": [{"member": "Si(OH)₃–SiH₃", "ωB97M-V": -546.9, "PBE0-D3(BJ)": -521.1, "r²SCAN-D4": -536.5, "LC-ωPBE-D3(BJ)": -535.5, "CCSD(T)": -557.8, "ωB97M-V in C-PCM": -549.1}, {"member": "Si(OH)₂F–SiH₃", "ωB97M-V": -544.1, "PBE0-D3(BJ)": -519.2, "r²SCAN-D4": -534.8, "LC-ωPBE-D3(BJ)": -532.6, "CCSD(T)": -556.0, "ωB97M-V in C-PCM": -546.6}, {"member": "Si(OH)F₂–SiH₃", "ωB97M-V": -538.1, "PBE0-D3(BJ)": -514.2, "r²SCAN-D4": -530.3, "LC-ωPBE-D3(BJ)": -526.9, "CCSD(T)": -551.2, "ωB97M-V in C-PCM": -540.7}, {"member": "SiF₃–SiH₃", "ωB97M-V": -533.8, "PBE0-D3(BJ)": -510.5, "r²SCAN-D4": -526.3, "LC-ωPBE-D3(BJ)": -523.2, "CCSD(T)": -548.0, "ωB97M-V in C-PCM": -536.7}], "agreement": {"margin": 4.0, "all methods": {"on_each_member's_sign": {"agree": 4, "disagree": 0}, "on_each_pair's_order": {"agree": 4, "disagree": 0, "too_close_to_tell": 2}}, "PBE0-D3(BJ) against ωB97M-V": {"on_each_member's_sign": {"agree": 4, "disagree": 0}, "on_each_pair's_order": {"agree": 4, "disagree": 0, "too_close_to_tell": 2}, "mean_difference": 24.5, "mean_absolute_difference_as_percent_of_the_mean_size": 4.5, "mean_absolute_difference_in_changes_between_members_as_percent_of_their_mean_size": 18.8}, "r²SCAN-D4 against ωB97M-V": {"on_each_member's_sign": {"agree": 4, "disagree": 0}, "on_each_pair's_order": {"agree": 4, "disagree": 0, "too_close_to_tell": 2}, "mean_difference": 8.75, "mean_absolute_difference_as_percent_of_the_mean_size": 1.6, "mean_absolute_difference_in_changes_between_members_as_percent_of_their_mean_size": 22.5}, "LC-ωPBE-D3(BJ) against ωB97M-V": {"on_each_member's_sign": {"agree": 4, "disagree": 0}, "on_each_pair's_order": {"agree": 4, "disagree": 0, "too_close_to_tell": 2}, "mean_difference": 11.2, "mean_absolute_difference_as_percent_of_the_mean_size": 2.1, "mean_absolute_difference_in_changes_between_members_as_percent_of_their_mean_size": 6.4}, "CCSD(T) against ωB97M-V": {"on_each_member's_sign": {"agree": 4, "disagree": 0}, "on_each_pair's_order": {"agree": 4, "disagree": 0, "too_close_to_tell": 2}, "mean_difference": -12.5, "mean_absolute_difference_as_percent_of_the_mean_size": 2.3, "mean_absolute_difference_in_changes_between_members_as_percent_of_their_mean_size": 24.5}, "ωB97M-V in C-PCM against ωB97M-V": {"on_each_member's_sign": {"agree": 4, "disagree": 0}, "on_each_pair's_order": {"agree": 4, "disagree": 0, "too_close_to_tell": 2}, "mean_difference": -2.55, "mean_absolute_difference_as_percent_of_the_mean_size": 0.5, "mean_absolute_difference_in_changes_between_members_as_percent_of_their_mean_size": 4.9}}}]}